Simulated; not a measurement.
{"formula": "Sr(NO2)2·H2O", "space_group": "P2_1", "property": "band gap under pressure", "method": {"name": "r²SCAN, from cells of slightly less and more volume with the shape and atoms relaxed, at 0 K", "program": "dft", "known_error": "In our tests of r²SCAN on nine mostly stiff crystals without moments, the gap's dE/d ln V was on average 1.0 eV from the measured one and its dE/dP 7 meV per GPa, though a soft crystal's error per GPa can be many times that."}, "notes": ["The remaining notes are on the crystal's structure and ground state.", "The gap in r²SCAN is typically 20 to 30% too narrow, by our tests."], "caution": "Some of these results are doubtful; see the notes after them.", "structure": {"cell": {"a": 4.488, "b": 8.905, "c": 12.54, "beta": 99.05}, "sites": [["Sr", "2a", 0.0706, 0, 0.4301], ["Sr", "2a", 0.1216, 0.7769, 0.0786], ["N", "2a", -0.0054, 0.6831, 0.8099], ["N", "2a", 0.422, 0.3786, 0.7653], ["N", "2a", 0.4719, 0.0145, 0.0027], ["N", "2a", 0.4735, 0.7614, 0.4828], ["H", "2a", 0.0896, 0.5695, 0.2823], ["H", "2a", 0.151, 0.8845, 0.672], ["H", "2a", 0.1525, 0.4698, 0.1905], ["H", "2a", 0.3999, 0.0093, 0.6843], ["O", "2a", 0.0017, 0.7113, 0.7122], ["O", "2a", 0.0293, 0.7962, 0.8705], ["O", "2a", 0.1455, 0.3467, 0.7573], ["O", "2a", 0.205, 0.9815, 0.6427], ["O", "2a", 0.2251, 0.5622, 0.2286], ["O", "2a", 0.246, 0.2766, 0.5094], ["O", "2a", 0.2526, 0.4932, 0.9955], ["O", "2a", 0.3797, 0.1393, 0.9633], ["O", "2a", 0.3914, 0.6323, 0.5054], ["O", "2a", 0.4873, 0.4603, 0.6919]], "relaxed_in": "r²SCAN", "starting_structure": "a calculated one from the Materials Project"}, "values": {"gap_slope_with_pressure_meV_per_GPa": 18.5, "gap_slope_with_log_volume_eV": -0.66, "least_direct_gap_slope_with_log_volume_eV": -0.66, "hydrostatic_bulk_modulus_GPa": 35.8}, "ground_state": {"method": "r²SCAN", "program": "dft", "energy_above_hull_meV_per_atom": 103, "band_gap_eV": 2.73, "magnetic_order": "none"}, "notes_on_the_results": {"notes": ["With 2% less and more volume (steps of 0.02 in ln V), and the shape and atoms relaxed, the pressure changes by +0.75 and −0.68 GPa, which is a bulk modulus of 35.8 GPa. Each 1% of volume changes a by 0.25%, b by 0.37% and c by 0.39%, and the angles too.", "The r²SCAN gap changes by +14 meV when squeezed and by −13 meV when stretched, so dE/d ln V is −0.66 eV and dE/dP is 18.5 meV per GPa.", "The gap stays direct, so the least direct gap has nearly the same slope.", "A slope of under 1 eV in the volume is within the method's error, so even its sign is unsure."]}, "run_times": {"this_property": ["r²SCAN relaxation in a fixed cell, 7 runs (40 atoms, 84 k-points): from 44 s (4 steps) to 1.8 min (8 steps) on 16 vCPUs, summing to 9.3 min.", "r²SCAN single point with band energies, 3 runs (40 atoms, 20 k-points): from 19 s (bands at 29 k-points) to 22 s (bands at 42 k-points) on 16 vCPUs (AMD EPYC), summing to 62 s.", "Together these used 2.8 vCPU-hours."]}}